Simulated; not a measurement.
{"formula": "RbLiZrTe3", "space_group": "P2_1/m", "property": "Bader charges", "method": {"name": "r²SCAN+rVV10, with Bader's analysis of the density", "program": "our DFT code", "known_error": "In our tests on over 100 crystals, our DFT code's and VASP's mean charges of an element differed by 0.01 e in the median, and by about 0.3 e at most, in perchlorates, where our DFT code's match a calculation with all the electrons."}, "notes": ["Sites are numbered by element in the order of the structure's list, and are given only where an element's atoms differ by 0.05 e or more.", "A Bader charge is not an oxidation state: in a salt it's usually smaller, and in an alloy it also counts how the atoms share the space.", "Our own script averages the atoms' charges, and gives any maximum of the density on a bond between two like atoms of a non-metal or metalloid to those atoms.", "The values leave out spin–orbit coupling.", "The remaining notes are on the crystal's structure and ground state.", "Without spin–orbit coupling, a narrow gap in r²SCAN+rVV10 of a compound of Sb, Te, Hg or Tl can be too wide as well as too narrow.", "With spin–orbit coupling a gap in r²SCAN+rVV10 is usually too narrow, so it needn't be nearer the real one than the gap without."], "structure": {"cell": {"a": 9.44, "b": 4.264, "c": 10.394, "beta": 109.81}, "sites": [["Rb", "2e", 0.2247, 0.25, 0.2653], ["Li", "2e", 0.0767, 0.25, 0.6026], ["Zr", "2e", 0.684, 0.25, 0.1568], ["Te", "2e", 0.118, 0.25, 0.8752], ["Te", "2e", 0.5365, 0.25, 0.8537], ["Te", "2e", 0.7694, 0.25, 0.4451]], "relaxed_in": "r²SCAN+rVV10", "starting_structure": "a calculated one from the Alexandria database"}, "values": {"mean_charges_e": {"Rb": 0.8, "Li": 0.86, "Zr": 1.84, "Te": -1.17}, "charges_of_unlike_sites_e": {"Te1": -1.15, "Te2": -1.05, "Te3": -1.31}, "mean_basin_volumes_Å3": {"Rb": 29.4, "Li": 3.8, "Zr": 15.3, "Te": 48.3}}, "ground_state": {"method": "r²SCAN+rVV10", "program": "our DFT code", "energy_above_hull_meV_per_atom": 0, "magnetic_order": "none"}, "run_times": {"this_property": ["Our DFT code, r²SCAN+rVV10 single point with Bader charges (12 atoms, 120 k-points): 18 s on 16 vCPUs (AMD EPYC)."]}}